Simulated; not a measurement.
{"reaction": "CuCl(C2Me2) → CuCl + butyne", "what": "Loss of C2Me2 from (2-butyne)chlorocopper as a neutral molecule, in the gas", "ligands": {"C2Me2": "2-butyne"}, "about": "Each species is calculated as one uncharged molecule in vacuum, in its lowest form found, whatever its form in a real solid, liquid or vapour. Molecules are chosen to fill series, and some have never been made.", "series": ["Loss of C2Me2 from MCl(C2Me2) as a neutral molecule, in the gas", "Loss of L from CuClL as a neutral molecule, in the gas", "Loss of C2Me2 from Cu(C2Me2)Z as a neutral molecule, in the gas"], "method": {"program": "The DFT code, in Gaussian basis sets, with all electrons and scalar relativity (X2C).", "structures": "Shapes, conformers and spins were searched with the learned potential OrbMol-v2. The lowest few of each spin were then relaxed in PBE0-D3(BJ), which also gave the harmonic vibrations. That used x2c-TZVPPall on C and H, and the energies' basis on other atoms.", "energies": "Single points on those structures, each with a search for lower electronic states, in x2c-TZVPPall (quadruple zeta from K on) with added diffuse functions, and with no counterpoise correction. Open shells are unrestricted, and so is a singlet where that lowers it. Each species has the spin that is lowest in ωB97M-V, which is the main method. ωB97M(2) is a double hybrid. Its second-order term can fail badly for a partly filled d shell, above all in the first row.", "CCSD(T)": "On restricted Hartree–Fock orbitals, in x2c-TZVPPall, plus MP2's change on going to x2c-QZVPPall with added diffuse functions. Hf to Hg instead have cc-pwCVTZ-PP and cc-pwCVQZ-PP, with core potentials. The valence is correlated, with any shells just under it, and the rest is frozen. It isn't extrapolated to a complete basis.", "thermal_terms": "An ideal gas at 1 bar, of rigid rotors with PBE0-D3(BJ)'s unscaled harmonic vibrations. The entropy of modes under about 100 cm⁻¹ is damped by Grimme's formula. Only one conformer counts, so entropies and free energies of floppy molecules are rough. All the methods share these terms, and the spin–orbit shift.", "charges_and_bond_orders": "Intrinsic charges and spin populations come from the DFT code's own form of intrinsic atomic orbitals, and bond orders are Wiberg–Mayer indices in similar orbitals.", "spin_orbit_coupling": "Only degenerate radicals' first-order lowering is counted, from their PBE0 orbitals, or for a free atom from the DFT code's built-in PBE atom."}, "check_against_measurements": "On 25 measured binding enthalpies of neutral ligands (mostly CO on transition metals, and amines and ethers on group 13), ωB97M-V is off by a mean of 13 kJ/mol (12%), and misses the marks that were set beforehand. Its changes between like molecules are 52% off, and 23 of the 27 clear ones have the right sign. The other methods' mean errors are PBE0-D3(BJ) 14% (a miss), r²SCAN-D4 17% (a miss), ωB97M(2) 27% (a miss), CCSD(T) 9.9% on 18. CCSD(T)'s leaves out 2 cases with a free Cu atom or opposed spins, withheld by a rule made after this check showed that such values can be far off.", "check_of_the_search": "Of 139 random reactions that were searched again, with 2.5 times the effort and other random starts, 0 of 263 species and 2 of 32 saddles came out over 4 kJ/mol lower. The largest fall in a barrier was 41 kJ/mol (13%). The reaction enthalpies moved by a mean of 0.1 kJ/mol (0.04%). That leaves out 1 whose repeat hadn't ended.", "doubts": ["Some of these results are doubtful; see the notes after them."], "products_less_reactants": {"enthalpy_at_298_K_kJ_per_mol": {"ωB97M-V": 159.8, "PBE0-D3(BJ)": 173.0, "r²SCAN-D4": 206.2, "ωB97M(2)": 191.9, "CCSD(T)": 187.1}, "agreement": "The 5 values agree on its sign. They span 46 kJ/mol, or 29% of ωB97M-V's.", "its_parts_kJ_per_mol": {"ωB97M-V electronic energy": 163.9, "spin–orbit shift": 0.0, "PBE0-D3(BJ) zero-point energy": -4.8, "heating to 298 K": 0.7}, "PBE0-D3(BJ)_entropy_at_298_K_J_per_mol_K": 139, "ωB97M-V_Gibbs_energy_at_1_bar_kJ_per_mol": {"298 K": 118, "500 K": 89, "700 K": 61}, "D3(BJ)_dispersion's_part_of_PBE0's_value_kJ_per_mol": 9.9}, "the_broken_bond_in_PBE0-D3(BJ)": {"ligand": "C2Me2", "binds": "by 2 of its 2 possible donor atoms", "distances_Å": {"Cu–C": [1.987, 1.987]}, "sum_of_those_bonds'_orders": 0.55, "ligand's_intrinsic_charge_e": -0.03, "ligand's_Bader_charge_e": 0.08, "electronic_energy_to_part_the_unrelaxed_fragments_kJ_per_mol": 196, "their_relaxation_afterwards_kJ_per_mol": {"the rest": 0, "the ligand": -18}}, "ceilings_on_the_rate": {"method": "A rough ceiling, as no path was searched: the equilibrium constant, times the rate at which the two products would rejoin if every collision of hard spheres 5 Å across did so, and at most kT/h. A barrier to rejoining, a change of spin or the need to line up makes the real rate lower, perhaps by powers of ten. It's the forward rate alone, in the high-pressure limit, so a small molecule at a reactor's pressure can be far slower, and a surface far faster. The rates aren't checked against measurements, and an error of 10 kJ/mol changes one 8-fold at 300 °C. The methods share their entropies, whose error can be tenfold too, and isn't in the spread.", "200 °C": {"log10_of_the_rate_per_s": {"ωB97M-V": -0.5, "PBE0-D3(BJ)": -1.9, "r²SCAN-D4": -5.6, "ωB97M(2)": -4.0, "CCSD(T)": -3.5}, "spread_across_methods_in_powers_of_ten": 5.1, "in_ωB97M-V": {"set_by": "the products' parting", "ΔH_kJ_per_mol": 158, "log10_of_the_prefactor_of_exp(−ΔH/RT)_per_s": 17.0}}, "300 °C": {"log10_of_the_rate_per_s": {"ωB97M-V": 2.6, "PBE0-D3(BJ)": 1.4, "r²SCAN-D4": -1.6, "ωB97M(2)": -0.3, "CCSD(T)": 0.1}, "spread_across_methods_in_powers_of_ten": 4.2, "in_ωB97M-V": {"set_by": "the products' parting", "ΔH_kJ_per_mol": 157, "log10_of_the_prefactor_of_exp(−ΔH/RT)_per_s": 16.9}}, "400 °C": {"log10_of_the_rate_per_s": {"ωB97M-V": 4.7, "PBE0-D3(BJ)": 3.7, "r²SCAN-D4": 1.1, "ωB97M(2)": 2.2, "CCSD(T)": 2.6}, "spread_across_methods_in_powers_of_ten": 3.6, "in_ωB97M-V": {"set_by": "the products' parting", "ΔH_kJ_per_mol": 156, "log10_of_the_prefactor_of_exp(−ΔH/RT)_per_s": 16.8}}}, "species": [{"species": "CuCl(C2Me2)", "name": "(2-butyne)chlorocopper", "formula": "C4H6ClCu", "spin": "singlet", "starts_relaxed": {"by the learned potential": 40, "by DFT, until clearly higher": 1}, "in_PBE0-D3(BJ)": {"bonds_to_the_centre": [{"ligand": "Cl", "count": 1, "distances_Å": {"Cu–Cl": 2.073}, "bond_order": 0.54, "relaxed_force_constant_N_per_m": 225, "ligand's_intrinsic_charge_e": -0.67}, {"ligand": "C2Me2", "count": 1, "binds": "by 2 of its 2 possible donor atoms", "distances_Å": {"Cu–C": [1.987, 1.987]}, "sum_of_those_bonds'_orders": 0.55, "ligand's_intrinsic_charge_e": -0.03}], "angles_degrees": {"C2Me2–Cu–Cl": [180]}, "centre's_charge_e": {"intrinsic": 0.71, "Bader": 0.56}, "dipole_moment_D": 6.98, "highest_filled_level_eV": -6.88, "orbital_gap_eV": 5.85, "zero_point_energy_kJ_per_mol": 228.5, "entropy_at_298_K_J_per_mol_K": 386, "strongest_harmonic_infrared_bands_[cm⁻¹,km/mol]": [[338, 22], [478, 21], [1048, 40], [1467, 42], [3056, 14]], "atoms_Å": "Cu 0.000 0.000 0.000; Cl -1.192 -0.882 1.448; C 2.344 -0.795 -1.717; C 1.412 0.275 -1.370; C 0.770 1.320 -1.271; C 0.222 2.668 -1.391; H 3.037 -0.444 -2.485; H 2.921 -1.107 -0.846; H 1.813 -1.667 -2.100; H 0.280 3.199 -0.440; H -0.824 2.639 -1.697; H 0.787 3.230 -2.137"}}, {"species": "CuCl", "name": "copper monochloride", "formula": "ClCu", "spin": "singlet", "spins_tried": ["singlet", "triplet"], "starts_relaxed": {"by the learned potential": 14, "by DFT, until clearly higher": 2}, "in_PBE0-D3(BJ)": {"bonds_to_the_centre": [{"ligand": "Cl", "count": 1, "distances_Å": {"Cu–Cl": 2.05}, "bond_order": 0.71, "relaxed_force_constant_N_per_m": 229, "ligand's_intrinsic_charge_e": -0.6}], "centre's_charge_e": {"intrinsic": 0.6, "Bader": 0.56}, "dipole_moment_D": 4.89, "highest_filled_level_eV": -7.52, "orbital_gap_eV": 4.52, "zero_point_energy_kJ_per_mol": 2.5, "entropy_at_298_K_J_per_mol_K": 237, "strongest_harmonic_infrared_bands_[cm⁻¹,km/mol]": [[414, 19]], "atoms_Å": "Cu 0.000 0.000 0.000; Cl -1.298 -1.571 -0.228"}}, {"species": "butyne", "name": "2-butyne", "formula": "C4H6", "smiles": "CC#CC", "spin": "singlet"}], "notes_on_the_results": {"doubts": ["ωB97M-V's reaction energy is 27 kJ/mol below CCSD(T)'s 191 (both electronic), so the main value is unsure."]}, "run_times": ["search over shapes, conformers and spins, with the learned potential OrbMol-v2, 3 runs (2 to 12 atoms): 16 to 59 s each on 4 vCPUs (AMD EPYC).", "PBE0-D3(BJ) relaxations and vibrations, in the DFT code, 3 runs (2 to 12 atoms): 13 to 175 s each on 4 vCPUs (AMD EPYC).", "single points in four functionals, with PBE0's charges and bond orders, in the DFT code, 3 runs (2 to 12 atoms): 22 to 138 s each on 4 vCPUs (AMD EPYC).", "CCSD(T) in a triple-zeta basis, and MP2 in a quadruple-zeta one, in the DFT code (12 atoms): 89 s on 16 vCPUs (AMD EPYC).", "CCSD(T) in a triple-zeta basis, and MP2 in a quadruple-zeta one, in the DFT code (2 atoms): 8 s on 4 vCPUs (AMD EPYC).", "CCSD(T) in a triple-zeta basis, and MP2 in a quadruple-zeta one, in the DFT code (10 atoms): 13 s on 8 vCPUs (AMD EPYC).", "PBE0-D3(BJ) single points of the two unrelaxed fragments, in the DFT code (2 atoms): 12 s on 4 vCPUs (AMD EPYC)."]}